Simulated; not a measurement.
{"formula": "Mg4NiGa", "space_group": "I4/mcm", "property": "plasma frequency and Fermi velocity", "method": {"name": "r²SCAN", "program": "The DFT code and BoltzTraP2 26.3.1", "known_error": "In our tests on 28 metals, its plasma frequencies missed the measured ones by 13% in the median and were mostly too high, most of all in the magnets Fe and FeSn, at 1.7 and 2.6 times the measured."}, "notes": ["BoltzTraP2 interpolated the bands from 4531 irreducible k-points. The sums over the Fermi surface are at 300 K, without spin–orbit coupling. The plasma frequency is Drude's, unscreened. All electrons are taken to have one mean free path λ, which isn't calculated. Correlations that make electrons heavier are left out."], "caution": "The crystal's structure or ground state is in some doubt; see the notes after the results.", "values": {"plasma_frequency_eV": 5.53, "rms_fermi_velocity_1e5_m_per_s": 7.52, "resistivity_times_mean_free_path_1e-16_ohm_m2": 12.9, "lowest_plasma_frequency_eV": 5.15, "highest_plasma_frequency_eV": 5.71, "resistivity_times_mean_free_path_along_best_axis_1e-16_ohm_m2": 12.3, "resistivity_times_mean_free_path_along_worst_axis_1e-16_ohm_m2": 14.4}, "structure": {"cell": {"a": 6.437, "c": 10.815}, "sites": [["Mg", "16l", 0.1723, 0.6723, 0.1376], ["Ni", "4a", 0, 0, 0.25], ["Ga", "4c", 0, 0, 0]], "relaxed_in": "r²SCAN", "starting_structure": "a calculated one from the Alexandria database"}, "ground_state": {"method": "r²SCAN", "program": "dft", "energy_above_hull_meV_per_atom": 87, "magnetic_order": "none"}, "notes_on_the_results": {"notes": ["The plasma frequency is 5.71 eV in the ab plane and 5.15 along c, with a root mean square of 5.53. On their own k-mesh, these sums have 0.39 states per eV and atom at the Fermi level.", "The resistivity times λ is 12.3 × 10⁻¹⁶ Ω m² in the ab plane and 14.4 along c, with a harmonic mean of 12.9.", "The remaining notes are on the crystal's structure and ground state.", "Another structure of this formula, one from Alexandria in space group C2/c, lies 16 meV per atom below the crystal."]}, "run_times": {"this_property": ["r²SCAN single point with band energies (12 atoms, 200 k-points, bands at 40 k-points): 22 s on 4 vCPUs (Intel Xeon).", "r²SCAN single point with band energies, 12 runs (12 atoms, 200 k-points): from 11 s (bands at 219 k-points) to 76 s (bands at 1,510 k-points) on 16 vCPUs (Intel Xeon), summing to 7.5 min.", "BoltzTraP2, band interpolation and Boltzmann transport, 5 runs (12 atoms): from 8 s (7 bands, 40 irreducible k-points) to 24 s (8 bands, 1,452 irreducible k-points) on 4 vCPUs, summing to 65 s.", "BoltzTraP2, band interpolation and Boltzmann transport (12 atoms, 8 bands, 4,531 irreducible k-points): 2.0 min on 32 vCPUs (AMD EPYC).", "Together these used 3.2 vCPU-hours."]}}